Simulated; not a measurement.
{"material": "amorphous Ti₆₉Nb₁₉Hf₁₂ oxide", "nominal_atomic_percent": {"Hf": 3.88, "Nb": 6.14, "O": 67.69, "Ti": 22.29}, "how_its_cells_were_made": "The learned potential PET-MAD-S 1.6 cooled 6 melts of about 98 atoms (starting temperature 2900 to 3200 K) at 64 to 70 K/ps, with its pressure corrected to DFT's, to 45% of their starting temperature, and then to 300 K in a few ps. VASP, in r²SCAN+rVV10 without spin, then relaxed each glass's atoms and volume at 0 K. Springs kept the hot anions from pairing. So fast a quench leaves more disorder than a real glass has, and the composition may really crystallise or unmix.", "cell": "Number 6 of 6. One cell's values scatter about the glass's.", "atoms_in_the_cell": {"Hf": 3, "Nb": 6, "O": 65, "Ti": 22}, "structure": {"method": "A learned potential's quench, last relaxed in r²SCAN+rVV10 by our DFT code.", "cubic_cell_side_angstrom": 10.393, "positions_angstrom": {"Hf": [[10.07, 2.25, 10.07], [3.59, 4.82, 10.34], [1.24, 0.13, 3.73]], "Nb": [[8.07, 1.03, 2.38], [6.98, 1.49, 6.08], [2.24, 7.08, 8.78], [0.94, 8.14, 6.13], [9.29, 7.49, 3.72], [8.69, 3.97, 7.34]], "O": [[2.75, 8.28, 7.26], [7.3, 0.26, 7.4], [1.29, 9.38, 2.0], [6.71, 10.02, 2.31], [4.92, 5.2, 1.49], [8.53, 1.38, 0.62], [4.99, 4.23, 6.86], [8.78, 8.41, 2.03], [10.0, 6.63, 0.13], [4.84, 9.37, 8.08], [7.28, 6.93, 0.17], [2.59, 0.56, 7.86], [3.98, 6.49, 9.36], [3.47, 7.45, 2.51], [7.89, 4.42, 0.79], [5.96, 6.92, 6.61], [2.36, 5.27, 1.54], [0.59, 1.42, 5.56], [1.29, 1.11, 0.03], [3.07, 2.84, 0.94], [1.69, 4.59, 3.8], [9.68, 0.66, 3.08], [4.93, 9.28, 5.21], [8.25, 8.25, 7.79], [7.2, 0.49, 4.51], [4.96, 1.46, 9.1], [7.93, 5.06, 5.9], [2.23, 9.84, 5.45], [5.69, 2.04, 1.44], [1.56, 2.11, 3.32], [0.64, 7.07, 7.73], [2.84, 5.74, 7.11], [8.55, 2.55, 5.91], [4.12, 2.6, 3.56], [1.94, 7.11, 4.91], [7.1, 2.92, 7.84], [4.26, 5.64, 4.53], [6.47, 4.89, 3.2], [9.74, 3.63, 4.07], [2.62, 3.3, 6.02], [3.64, 0.23, 0.31], [8.63, 5.82, 3.53], [4.87, 1.42, 6.27], [5.0, 8.67, 0.61], [9.52, 1.18, 8.35], [3.41, 3.39, 8.74], [6.28, 3.13, 5.04], [0.06, 9.61, 7.25], [6.14, 7.69, 2.81], [5.58, 4.02, 9.96], [0.5, 7.02, 2.66], [7.63, 2.79, 2.84], [1.75, 5.21, 9.27], [9.73, 9.34, 10.02], [9.63, 7.05, 5.69], [8.11, 5.74, 8.14], [1.19, 2.53, 8.46], [0.05, 9.0, 4.5], [3.41, 10.36, 2.82], [0.2, 3.5, 1.18], [7.09, 9.67, 9.94], [1.97, 8.14, 10.37], [7.62, 8.17, 4.86], [0.21, 4.09, 6.63], [9.39, 3.97, 9.12]], "Ti": [[2.07, 6.35, 3.23], [5.35, 3.11, 8.47], [7.97, 4.13, 4.24], [4.51, 5.89, 6.34], [6.34, 9.19, 4.1], [0.75, 0.9, 7.29], [6.82, 8.41, 1.03], [0.04, 8.28, 0.86], [1.89, 4.16, 7.59], [3.76, 9.81, 6.6], [4.07, 1.61, 2.02], [0.86, 3.21, 4.88], [7.83, 7.0, 6.6], [8.63, 9.83, 8.57], [4.46, 2.96, 5.32], [2.74, 1.58, 9.46], [3.12, 9.05, 1.46], [5.27, 10.06, 9.62], [6.4, 3.87, 1.53], [1.65, 3.61, 2.1], [8.57, 5.7, 10.0], [5.15, 6.19, 2.99]]}}, "density": {"method": "The volume that VASP's r²SCAN+rVV10 gave after the learned potential's quench.", "known_error": "It was 4% from the measured density (root mean square) in 45 oxide glasses and dense films.", "g_per_cm3": 4.71}, "thermal_conductivity": {"method": "Calculated by the harmonic theory of Allen and Feldman, in r²SCAN+rVV10 without spin, by our plane-wave PAW DFT code. That relaxed the cell's atoms again at its volume, to 0.003 eV/Å, and found its force constants by perturbation theory, at 500 eV and Γ. They were interpolated to 4×4×4 wavevectors, with the long-ranged forces of the Born charges. A mode's diffusivity sums its couplings to the others by the heat flux, and we gave that sum's delta function a Gaussian's standard deviation of 1.2 meV, which is four spacings of the lower half of the modes. The modes have Bose–Einstein statistics, and the structure is frozen at every temperature. Anharmonicity, the long free paths of sound waves, any electrons' heat and a film's interfaces are left out.", "known_error": "It usually reads low, and it failed its check on films. For about 55 bulk oxide glasses at room temperature, it gave a median 0.8 of the measured value, and 0.65 to 1.1 for eight in ten. About a quarter of those were measured as diffusivities, which we multiplied by our own heat capacities. For 19 oxide and nitride films the median was 0.8 too, but that range was 0.5 to 1.6, and it predicted the changes between one laboratory's films no better than assuming none. In–Zn and In–Ga–Zn oxides read 0.45 to 0.75, and no oxide of Hf or Zr could be checked. Other temperatures are nearly unchecked, and the cold values can be much lower still, as Si₃N₄'s was at 100 K.", "at_300_k_w_per_m_k": 1.1, "along_x_y_and_z_at_300_k_w_per_m_k": [1.07, 1.13, 1.12], "by_temperature_w_per_m_k": {"100 K": 0.49, "150 K": 0.721, "200 K": 0.891, "250 K": 1.01, "300 K": 1.1, "400 K": 1.22, "500 K": 1.28, "600 K": 1.32}}, "dielectric_response": {"method": "Perturbation theory in r²SCAN+rVV10 by our DFT code, on a shifted 2×2×2 mesh, with the ions' part from the harmonic modes at Γ. One soft mode can dominate that part in a cell.", "known_error": "These weren't themselves checked against measurements. In 356 oxide cells both constants were a median 2% above those of a method in VASP, whose static constant erred by about 25% against measured oxides. That one was 1.6 to 1.8 times too high for five of nine films with much La or Zr, and only 0.4 to 0.6 of the four highest measured constants, those of Nb₂O₅, SrTa₂O₆, LaLuO₃ and a bismuth borate.", "electronic_dielectric_constant": 5.45, "static_dielectric_constant": 31.9, "mean_born_charges_e": {"Hf": 5.65, "Nb": 6.2, "O": -2.67, "Ti": 5.43}}, "run_times": ["r²SCAN+rVV10 relaxation, perturbation theory with a field and Allen–Feldman sums in our DFT code (96 atoms): 422 s on 16 vCPUs (AMD EPYC)."]}